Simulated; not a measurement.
{"material": "amorphous Hf₈₆La₁₄ oxide", "family": "amorphous high-κ oxides", "design": {"base": "Hf", "second": "La", "second_percent": 14, "third": null, "third_percent": 0, "fourth": null, "fourth_percent": 0, "nitrogen": 0}, "nominal_atomic_percent": {"Hf": 29.35, "La": 4.78, "O": 65.87}, "method": "One cell of this glass, which learned potentials quenched from the melt and DFT then relaxed. One cell's values scatter about the glass's. Springs kept the hot anions from pairing. So fast a quench leaves more disorder than a real glass has, and the composition may really crystallise or unmix. VASP then calculated the cells in r²SCAN+rVV10 at one k-point, without spin. A learned potential proposes how the ions follow a strain or a field, and directions in which it slides are pinned. That can leave one cell's modulus a fifth too high. The moduli are Voigt's averages, an upper bound. Neighbours are counted within 1.32 times the cation's usual distance to its three nearest anions, and their means are over the cations. The mean bond length averages each kind of bond's median. The formation energy is from the elements' crystals and molecules, with no correction. The electrons' responses are plain r²SCAN's. The spectrum is of independent electrons on a finer mesh, with the empty bands raised by HSE06's shift. Tauc's line is fitted where α is 30,000 to 200,000 per cm, and no gap is given where it ends well below the cells' lowest transitions. The index is at 633 nm, from ε∞ in a finite field, with that spectrum's dispersion.", "check_against_measurements": {"summary": "Against measurements on dense films and bulk glasses of oxides and oxynitrides, this method's mean error, and its root-mean-square error in a change, were: density 1% low and 5% (45 cases); Young's modulus 18% low and 21% (29 cases); index 1% high and 3% (34 cases); dielectric constant κ 3% low and 37% (76 cases); Tauc gap 13% low and 23% (31 cases, and 1 with no value). Over amorphous materials of all sorts, they were 1% high and 2% for 50 bond lengths, and 1% high and 13% for 53 coordination numbers. No formation energy or thermal conductivity was compared.", "properties": {"density": {"bar": "met", "least_change_taken_as_resolved": "12%"}, "Young's modulus": {"bar": "missed, with an error in a change of 21% (23% among films), against a bar of 11% and 64% for predicting no change", "least_change_taken_as_resolved": "26%"}, "refractive index": {"bar": "missed, with an error in a change of 4.1% among films, against a bar of 3.5% and 19% for predicting no change", "least_change_taken_as_resolved": "7%"}, "dielectric constant κ": {"bar": "missed, with an error in a change of 37% (45% among films), against a bar of 15% and 90% for predicting no change", "least_change_taken_as_resolved": "57%"}, "Tauc gap": {"bar": "missed, with an error in a change of 23%, against a bar of 9% and 39% for predicting no change", "least_change_taken_as_resolved": "26%"}, "mean bond length": {"bar": "missed, with an error in a change of 2.7% among films, against a bar of 2% and 22% for predicting no change", "least_change_taken_as_resolved": "4%"}, "mean coordination number": {"bar": "missed, with an error in a change of 13% (15% among films), against a bar of 10% and 69% for predicting no change", "least_change_taken_as_resolved": "17%"}}}, "atoms_in_the_cell": {"Hf": 30, "La": 4, "O": 66}, "density_g_per_cm3": 8.902, "youngs_modulus_gpa": 121.809, "mean_coordination": 6.382, "mean_bond_length_angstrom": 2.15, "formation_energy_ev_per_atom": -3.731, "static_dielectric_constant": 19.201, "refractive_index": 2.069, "tauc_gap_ev": 5.605, "bulk_modulus_gpa": 108.816, "shear_modulus_gpa": 46.371, "electronic_dielectric_constant": 4.159, "hse06_gap_between_levels_at_gamma_ev": 5.584, "failures": [], "structure_from_the_learned_potential": {"cubic_cell_side_angstrom": 10.944, "positions_angstrom": {"Hf": [[3.34, 3.309, 4.428], [1.687, 9.087, 9.298], [9.706, 5.988, 1.691], [5.932, 4.626, 2.101], [5.065, 10.829, 3.378], [2.682, 9.155, 5.181], [0.63, 0.676, 5.831], [7.245, 9.076, 9.37], [2.965, 2.948, 1.149], [1.56, 1.258, 9.646], [10.908, 6.407, 9.492], [0.319, 6.488, 5.274], [6.008, 1.988, 5.901], [0.889, 3.748, 7.314], [9.127, 1.054, 7.779], [9.969, 8.873, 7.382], [3.293, 6.766, 7.637], [10.158, 3.267, 10.835], [0.251, 3.436, 3.847], [4.491, 10.679, 10.709], [7.131, 5.221, 10.033], [1.919, 6.047, 2.004], [7.263, 9.061, 1.928], [7.025, 2.068, 0.473], [4.517, 7.336, 0.069], [6.113, 5.224, 6.305], [4.157, 10.556, 7.416], [9.83, 10.743, 10.898], [8.149, 4.827, 4.229], [10.192, 8.824, 3.444]], "La": [[8.534, 1.045, 3.429], [4.227, 3.462, 8.708], [1.58, 0.128, 2.372], [6.822, 8.507, 5.429]], "O": [[10.541, 8.415, 9.44], [4.611, 3.782, 5.984], [2.93, 8.784, 7.58], [7.202, 3.558, 5.57], [8.278, 9.511, 0.196], [9.226, 3.153, 3.989], [9.219, 5.545, 10.623], [0.089, 4.277, 9.177], [7.753, 6.223, 5.708], [4.382, 1.614, 4.387], [4.979, 6.848, 6.5], [6.126, 0.757, 10.281], [7.988, 5.041, 2.165], [4.357, 6.286, 9.315], [8.319, 9.559, 3.736], [2.523, 4.93, 7.452], [0.464, 6.563, 0.622], [6.36, 4.642, 8.238], [8.897, 10.422, 9.003], [7.364, 1.523, 7.308], [0.602, 10.246, 7.868], [2.51, 0.019, 6.125], [7.265, 7.133, 9.49], [10.023, 8.118, 5.386], [2.462, 4.689, 0.57], [4.69, 9.687, 5.642], [3.456, 1.937, 10.406], [1.077, 2.215, 0.411], [10.335, 10.257, 1.984], [10.662, 4.064, 1.741], [9.953, 5.71, 3.768], [5.772, 8.977, 0.294], [3.234, 8.923, 10.731], [10.574, 2.141, 6.918], [10.911, 4.565, 5.726], [10.368, 1.527, 9.555], [0.731, 7.416, 3.186], [6.098, 6.142, 0.702], [3.249, 9.801, 3.409], [8.189, 3.301, 10.229], [0.017, 1.328, 3.995], [6.616, 0.476, 4.73], [6.741, 2.748, 2.334], [1.844, 7.053, 9.213], [5.794, 8.87, 3.259], [8.921, 7.766, 2.122], [0.93, 10.475, 10.734], [6.092, 5.298, 3.968], [4.742, 1.501, 7.423], [3.615, 6.901, 1.767], [3.019, 10.819, 9.158], [4.127, 3.85, 2.59], [1.816, 4.928, 3.748], [2.093, 2.378, 8.14], [5.753, 3.701, 0.017], [0.835, 9.889, 4.498], [5.456, 9.678, 8.672], [2.017, 2.432, 2.874], [2.158, 7.23, 5.667], [9.655, 10.745, 6.258], [7.984, 8.713, 7.449], [6.729, 0.084, 2.012], [1.679, 2.709, 5.45], [4.022, 0.521, 1.583], [10.724, 6.815, 7.407], [9.055, 1.484, 0.861]]}}, "structure_relaxed_by_dft": {"cubic_cell_side_angstrom": 10.913, "positions_angstrom": {"Hf": [[3.319, 3.33, 4.451], [1.676, 9.054, 9.246], [9.703, 5.994, 1.691], [5.894, 4.632, 2.108], [5.058, 10.836, 3.367], [2.679, 9.122, 5.147], [0.631, 0.661, 5.83], [7.21, 9.076, 9.356], [3.025, 2.873, 1.154], [1.545, 1.252, 9.607], [10.874, 6.374, 9.454], [0.316, 6.429, 5.245], [5.977, 2.007, 5.892], [0.863, 3.744, 7.288], [9.096, 1.045, 7.77], [9.925, 8.84, 7.344], [3.275, 6.755, 7.581], [10.136, 3.257, 10.832], [0.265, 3.403, 3.822], [4.47, 10.679, 10.631], [7.124, 5.213, 10.051], [1.92, 5.949, 1.96], [7.226, 9.029, 1.908], [7.0, 2.042, 0.549], [4.483, 7.323, 0.045], [6.139, 5.216, 6.321], [4.129, 10.548, 7.376], [9.795, 10.72, 10.889], [8.116, 4.794, 4.194], [10.157, 8.772, 3.434]], "La": [[8.526, 1.011, 3.476], [4.191, 3.51, 8.715], [1.566, 0.127, 2.366], [6.791, 8.484, 5.405]], "O": [[10.514, 8.38, 9.374], [4.624, 3.792, 5.986], [2.901, 8.763, 7.519], [7.211, 3.548, 5.569], [8.252, 9.491, 0.199], [9.213, 3.145, 3.909], [9.215, 5.529, 10.598], [0.089, 4.246, 9.162], [7.751, 6.209, 5.683], [4.372, 1.641, 4.386], [4.986, 6.832, 6.494], [6.175, 0.71, 10.276], [7.966, 5.032, 2.12], [4.341, 6.25, 9.265], [8.281, 9.497, 3.724], [2.505, 4.919, 7.383], [0.5, 6.525, 0.576], [6.371, 4.619, 8.253], [8.884, 10.378, 8.977], [7.34, 1.525, 7.288], [0.587, 10.238, 7.807], [2.508, 0.028, 6.087], [7.266, 7.126, 9.501], [10.011, 8.094, 5.373], [2.522, 4.614, 0.517], [4.673, 9.651, 5.619], [3.474, 1.877, 10.338], [1.104, 2.191, 0.434], [10.289, 10.229, 1.988], [10.717, 4.096, 1.751], [9.877, 5.731, 3.767], [5.749, 8.957, 0.286], [3.226, 8.924, 10.67], [10.548, 2.121, 6.921], [10.837, 4.515, 5.685], [10.323, 1.527, 9.555], [0.678, 7.339, 3.089], [6.047, 6.139, 0.703], [3.245, 9.811, 3.384], [8.155, 3.298, 10.276], [0.024, 1.309, 3.986], [6.587, 0.463, 4.745], [6.705, 2.759, 2.407], [1.849, 7.026, 9.168], [5.751, 8.867, 3.228], [8.879, 7.751, 2.078], [0.914, 10.435, 10.684], [6.067, 5.293, 3.979], [4.731, 1.514, 7.42], [3.573, 6.889, 1.741], [2.981, 10.785, 9.084], [4.082, 3.892, 2.613], [1.789, 4.929, 3.785], [2.077, 2.387, 8.115], [5.704, 3.662, 0.077], [0.832, 9.832, 4.475], [5.401, 9.674, 8.673], [2.034, 2.427, 2.881], [2.156, 7.203, 5.618], [9.6, 10.719, 6.23], [7.942, 8.689, 7.434], [6.73, 0.112, 2.009], [1.669, 2.689, 5.453], [4.034, 0.608, 1.57], [10.708, 6.741, 7.365], [9.04, 1.496, 0.909]]}}, "run_times": ["melt and quench on the learned potential PET-MAD-S 1.6 (with VASP's single points, to correct its pressure), 5 runs (97 to 102 atoms): 3,233 to 7,321 s each on 4 vCPUs (AMD EPYC, Intel Xeon).", "r²SCAN+rVV10 relaxation in VASP, 6 runs (97 to 102 atoms): 365 to 2,176 s each on 16 vCPUs (AMD EPYC, Intel Xeon).", "r²SCAN response to a field in VASP, 4 runs (97 to 102 atoms): 1,762 to 3,338 s each on 16 vCPUs (AMD EPYC, Intel Xeon).", "r²SCAN+rVV10 force constants in VASP, 4 runs (97 to 102 atoms): 677 to 1,213 s each on 16 vCPUs (AMD EPYC, Intel Xeon).", "r²SCAN+rVV10 elastic constants in VASP, 6 runs (97 to 102 atoms): 1,070 to 2,039 s each on 16 vCPUs (AMD EPYC).", "HSE06 levels in VASP, 4 runs (97 to 102 atoms): 234 to 389 s each on 16 vCPUs (AMD EPYC, Intel Xeon).", "r²SCAN optical spectrum in VASP, 4 runs (97 to 102 atoms): 599 to 1,291 s each on 16 vCPUs (AMD EPYC, Intel Xeon).", "melt and quench on the learned potential PET-MAD-S 1.6 (100 atoms): 3,372 s on 4 vCPUs (Intel Xeon)."]}